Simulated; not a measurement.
{"formula": "ScRu3C", "space_group": "Pm-3m", "property": "relaxed structure and formation energy", "method": {"name": "r²SCAN", "program": "dft", "known_error": "On alloys and other crystals with few anions or none in our tests, it missed measured formation enthalpies by 0.05 eV per atom and volumes by 1.5% on average."}, "notes": ["A learned potential took the relaxation's first steps, and DFT finished it. No distortion of lower symmetry was looked for, except any that an order of spins or orbitals brings, so the crystal may be unstable against one.", "The hull is built from a list of measured and predicted phases of these elements, in the same method. Most of those were relaxed by a learned potential and then loosely by DFT, which in a few left the potential's cell as it was.", "In our tests the cohesive energies of 22 transition metals missed by 0.4 eV per atom on average, and a compound carries its elements' errors in proportion.", "The states at the Fermi level are averaged over about 0.1 eV.", "Our list of phases has no other structure of this formula, so none was compared."], "structure": {"cell": {"a": 4.056}, "sites": [["Sc", "1a", 0, 0, 0], ["Ru", "3c", 0, 0.5, 0.5], ["C", "1b", 0.5, 0.5, 0.5]], "relaxed_in": "r²SCAN", "before_relaxation": {"source": "a calculated one from the Materials Project", "space_group": "Pm-3m", "cell": {"a": 4.061}, "sites": [["Sc", "1a", 0, 0, 0], ["Ru", "3c", 0, 0.5, 0.5], ["C", "1b", 0.5, 0.5, 0.5]]}}, "values": {"formation_energy_eV_per_atom": -0.305, "energy_above_hull_meV_per_atom": 0, "cohesive_energy_eV_per_atom": 6.41, "band_gap_eV": 0.0, "states_at_fermi_level_per_eV_per_atom": 0.46, "unenhanced_sommerfeld_coefficient_mJ_per_K2_per_mol_of_atoms": 1.09, "density_g_per_cm3": 8.96, "volume_Å3_per_atom": 13.35, "magnetic_order": "none", "dimensions_of_bonding": 3, "is_polar": false, "nearest_neighbours_Å": {"Ru–C": 2.03, "Sc–Ru": 2.87}, "neighbours": {"Sc": "12 Ru at 2.87 Å [cuboctahedron]", "Ru": "2 C at 2.03 Å (180° apart), 4 Sc at 2.87 Å and 8 Ru at 2.87 Å", "C": "6 Ru at 2.03 Å [CRu₆ octahedron]"}, "lowest_mixture_of_other_formulas": [{"formula": "Ru", "share_of_atoms": 0.45}, {"formula": "Sc3RuC4", "space_group": "C2/m", "share_of_atoms": 0.4, "formation_energy_eV_per_atom": -0.589, "structure_is_from": "the Materials Project"}, {"formula": "ScRu2", "space_group": "P6_3/mmc", "share_of_atoms": 0.15, "formation_energy_eV_per_atom": -0.404, "structure_is_from": "the Materials Project"}], "energy_above_that_mixture_meV_per_atom": -8}, "notes_on_the_results": {"notes": ["The formation energy is relative to hcp Sc (ferromagnetic in r²SCAN, unlike the real metal; the moments lower it by about 40 meV per atom), hcp Ru and graphite.", "The relaxed crystal is itself among the listed phases, one from the Materials Project, and the Materials Project or the COD lists a sample in its space group.", "No lower state came from starting with parallel spins."]}, "run_times": {"relaxation_and_ground_state": ["r²SCAN single point, 5 runs (5 atoms): from 2 s (500 k-points, light settings) to 9 s (500 k-points, spin-polarised, light settings) on 4 vCPUs (AMD EPYC), summing to 23 s.", "r²SCAN relaxation (5 atoms, 9×9×9 k-mesh, 4 steps): 11 s on 4 vCPUs (Intel Xeon).", "r²SCAN single point with band energies (5 atoms, 686 k-points, bands at 140 k-points): 6 s on 4 vCPUs (AMD EPYC).", "Together these used 2.7 vCPU-minutes."]}}